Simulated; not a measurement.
{"formula": "Rb2Pu3IrO12", "space_group": "C2", "property": "band gap", "method": {"name": "HSE06, without phonons or spin–orbit coupling", "program": "dft", "known_error": "We have no test on such magnets, and in our tests on four magnetic dioxides of actinides HSE06 missed the measured gap by 0.3 eV on average."}, "notes": ["The least direct gap is taken within one spin.", "HSE06 with spin–orbit coupling isn't set up here for magnets.", "Spin–orbit coupling, which is left out, splits a partly filled f shell, and may change this gap markedly.", "Coordinates of k are in the reciprocal axes of the conventional cell.", "The remaining notes are on the crystal's structure and ground state.", "A partly filled 5f shell has several states in r²SCAN, and a calculation can end in one that is up to 0.1 eV per atom above the lowest, with another gap and another ranking of the magnetic orders. An order of the 5f electrons can distort a crystal far more here than it really does: in our tests it strained a cubic one by 3.5%.", "r²SCAN puts the filled 5f levels of plutonium too high and the empty ones too low, which can close a gap, and then makes its magnetic order unreliable.", "Without a U, r²SCAN can turn an insulating oxide or halide with moments into a metal.", "The magnetic orders were compared without spin–orbit coupling, which is strong on Ir, and can change which is lowest.", "r²SCAN can give a metal moments that are too large, or that the real one lacks, and can choose the wrong order."], "caution": "Some of these results are doubtful; see the notes after them.", "structure": {"cell": {"a": 12.61, "b": 7.787, "c": 7.586, "beta": 122.69}, "sites": [["Rb", "4c", 0.1348, 0, 0.8755], ["Pu", "2a", 0, 0.5577, 0], ["Pu", "4c", 0.249, 0.3068, 0.4998], ["Ir", "2b", 0, 0.5583, 0.5], ["O", "4c", 0.0607, 0.5617, 0.7931], ["O", "4c", 0.1202, 0.744, 0.5553], ["O", "4c", 0.1211, 0.3742, 0.558], ["O", "4c", 0.1267, 0.7449, 0.1713], ["O", "4c", 0.1301, 0.3757, 0.1731], ["O", "4c", 0.1778, 0.0567, 0.4304]], "relaxed_in": "r²SCAN", "starting_structure": "a calculated one from the Alexandria database"}, "values": {"band_gap_eV": 0.82, "gap_type": "indirect", "valence_top_at": "zone-boundary point k = (0, 0, 0.5)", "conduction_bottom_at": "zone-boundary point k = (0.5, 0.5, −0.5)", "least_direct_gap_eV": 0.87, "least_direct_gap_at": "zone-boundary point k = (0, 0, 0.5)", "band_gap_with_spin_orbit_eV": null}, "ground_state": {"method": "r²SCAN", "program": "dft", "energy_above_hull_meV_per_atom": 116, "band_gap_eV": 0.0, "band_gap_with_spin_orbit_eV": 0.0, "magnetic_order": "ferrimagnetic"}, "notes_on_the_results": {"notes": ["Both edges belong to the majority spin.", "HSE06's state is the lower of two that were found with the d or f orbitals filled differently, by 5 meV per atom.", "HSE06 can hold up moments and open a false gap in a compound of a 4d or 5d metal that is really a metal, as many ruthenates and molybdates are.", "The structure was relaxed as a metal's, since r²SCAN leaves it no gap.", "The remaining notes are on the crystal's structure and ground state.", "The crystal's relaxation began in space group R-3m with 18 atoms in the primitive cell, and didn't keep that symmetry.", "The ground state's moments on plutonium are the spins alone, without the orbital moments that spin–orbit coupling brings. The real moments on plutonium, and their order, may be quite different, or they may vanish.", "Relaxing the crystal in its magnetic order failed or led to another order, so its structure is not its own minimum."]}, "run_times": {"this_property": ["HSE06 single point with band energies (18 atoms, 48 k-points, bands at 8 k-points, spin-polarised): 70 min on 16 vCPUs (Intel Xeon).", "HSE06 single point with band energies, 2 runs (18 atoms, 48 k-points, spin-polarised): 50 min (bands at 7 k-points) and 61 min (bands at 8 k-points) on 32 vCPUs (Intel Xeon).", "PBEsol+U single point, 6 runs (18 atoms, 2×2×2 k-mesh, spin-polarised): 29 s to 6.4 min each on 4 vCPUs (Intel Xeon), summing to 17 min.", "PBEsol+U search for the lowest filling of the orbitals (18 atoms, 2×2×2 k-mesh, spin-polarised, light settings): 5.9 min on 4 vCPUs (Intel Xeon).", "Together these used 79 vCPU-hours."]}}